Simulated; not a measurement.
{"formula": "V7S8", "space_group": "C2", "property": "relaxed structure and formation energy", "method": {"name": "r²SCAN", "program": "dft", "known_error": "On magnetic metals in our tests, it missed measured formation enthalpies by 0.08 eV per atom and volumes by 2% on average. Its competing phases and elements may have used any of our builds. Put on one zero, their energies agreed within 0.13 meV per atom in nine of ten, but about one magnetic run in fifty ended in another state."}, "notes": ["A learned potential took the relaxation's first steps, and DFT finished it. No distortion of lower symmetry was looked for, except any that an order of spins or orbitals brings, so the crystal may be unstable against one.", "The hull is built from a list of measured and predicted phases of these elements, in the same method. Most of those were relaxed by a learned potential and then loosely by DFT, which in a few left the potential's cell as it was.", "In our tests the cohesive energies of 22 transition metals missed by 0.4 eV per atom on average, and a compound carries its elements' errors in proportion.", "The states at the Fermi level are averaged over about 0.1 eV.", "A label such as V1 counts that element's sites, in the structure's order.", "The formation energy is relative to bcc V and orthorhombic S₈.", "A non-collinear magnetic order, of which none was calculated, may be lower.", "Without a U, r²SCAN can turn an insulating sulfide or selenide with moments into a metal, as r²SCAN did GaV₄S₈ in our tests, though most such metals had no gap in HSE06 either.", "r²SCAN can give a metal moments that are too large, or that the real one lacks, and can choose the wrong order.", "r²SCAN's large moments on V made several metals' volumes over 5% too large in our tests."], "caution": "Some of these results are doubtful; see the notes after them.", "values": {"formation_energy_eV_per_atom": -1.289, "energy_above_hull_meV_per_atom": 23, "cohesive_energy_eV_per_atom": 5.04, "band_gap_eV": 0.0, "states_at_fermi_level_per_eV_per_atom": 0.78, "unenhanced_sommerfeld_coefficient_mJ_per_K2_per_mol_of_atoms": 1.84, "density_g_per_cm3": 4.21, "volume_Å3_per_atom": 16.13, "magnetic_order": "antiferromagnetic", "kind_of_order_is_decided_in_this_method": false, "net_moment_μB_per_formula_unit": 0.0, "dimensions_of_bonding": 3, "is_polar": true, "nearest_neighbours_Å": {"V–S": 2.44}, "neighbours": {"V1, V3, V4 and V5": "6 S at 2.46 to 2.51 Å and 2 V at 2.89 to 2.90 Å [VS₆ octahedron, angles 87 to 94°]", "V2": "6 S (2 at 2.44, 2 at 2.45 and 2 at 2.47 Å) [VS₆ octahedron, angles 87 to 94°]", "S1, S2 and S4": "5 V at 2.44 to 2.51 Å", "S3": "6 V at 2.46 to 2.49 Å"}, "lowest_mixture_of_other_formulas": [{"formula": "VS", "space_group": "P6_3/mmc", "share_of_atoms": 0.533, "formation_energy_eV_per_atom": -1.319, "structure_is_from": "the Materials Project"}, {"formula": "V3S4", "space_group": "C2/m", "share_of_atoms": 0.467, "formation_energy_eV_per_atom": -1.304, "structure_is_from": "the Materials Project"}], "energy_above_that_mixture_meV_per_atom": 23}, "measured": ["Measured on V7S8 (eliopoulosite, P3221): density 4.545 g/cm³ (single crystal, from X-ray cell and empirical formula with minor Ni, Fe, Co, Mo, X-ray density).", "Measured on V7S8 (eliopoulosite, P3221): density 4.545 g/cm³ (single crystal, from empirical formula with minor Ni, Fe, Co, Mo, X-ray density).", "Measured on V7S8 (eliopoulosite, P3221): density 4.545 g/cm³ (single crystal, natural, about 6% Ni, Fe, Co, Mo for V, X-ray density)."], "structure": {"cell": {"a": 12.116, "b": 6.899, "c": 5.788, "beta": 90.14}, "sites": [["V", "2a", 0, 0, 0], ["V", "2a", 0, 0.4892, 0], ["V", "2b", 0, 0.9896, 0.5], ["V", "4c", 0.2464, 0.7619, 0.5017], ["V", "4c", 0.2498, 0.2622, 0.9974], ["S", "4c", 0.0829, 0.7454, 0.7588], ["S", "4c", 0.0841, 0.2491, 0.7467], ["S", "4c", 0.1648, 0.0123, 0.2518], ["S", "4c", 0.1646, 0.5093, 0.2461]], "relaxed_in": "r²SCAN", "before_relaxation": {"source": "a calculated one from the Alexandria database", "space_group": "P-3m1", "cell": {"a": 6.367, "c": 6.036}, "sites": [["V", "1a", 0, 0, 0], ["V", "3e", 0.5, 0, 0], ["V", "3f", 0.5, 0, 0.5], ["S", "2d", "1/3", "2/3", 0.2498], ["S", "6i", 0.1641, 0.8359, 0.747]]}}, "notes_on_the_results": {"notes": ["The crystal's relaxation began in space group P-3m1 with 15 atoms in the primitive cell, and didn't keep that symmetry.", "Through their 6 S, V1 and V5 each share faces with 2 V, edges with 6 V, and corners with 8 V (V–S–V 129 to 136°). Through its 6 S, V2 shares edges with 6 V, and corners with 12 V (V–S–V 131 to 135°). Through their 6 S, V3 and V4 each share faces with 2 V, edges with 4 V, and corners with 12 V (V–S–V 129 to 136°).", "Another structure of this formula, one from the Materials Project in space group C2/m, lies 9 meV per atom below the crystal. That structure has a formation energy of −1.297 eV per atom and 16.2 Å³ per atom, and is listed with 15 atoms in its primitive cell. On its own mesh of k-points, that structure's gap is zero in r²SCAN (a full calculation may find another magnetic order, and a gap that differs by about 1 eV).", "The magnetic order is undecided, since the lowest states are too close to rank with confidence.", "Its Fermi level lies about 0.3 eV below a gap of about 0.8 eV, with 4 holes between them for every 30 atoms."]}, "run_times": {"relaxation_and_ground_state": ["The learned potential PET-OMat, first guess at the structure, which DFT may not use (15 atoms): 18 s on 4 vCPUs (AMD EPYC).", "r²SCAN single point (15 atoms, 48 k-points, spin-polarised): 5.5 min on 4 vCPUs (AMD EPYC).", "r²SCAN single point (15 atoms, 252 k-points, spin-polarised, light settings): 2.3 min on 16 vCPUs (AMD EPYC).", "r²SCAN relaxation, 7 runs (spin-polarised): from 12 s (15 atoms, 189 k-points, 4 steps) to 71 s (30 atoms, 80 k-points, 7 steps) on 16 vCPUs (AMD EPYC), summing to 4.2 min.", "r²SCAN single point (15 atoms, 243 k-points, light settings): 13 s on 4 vCPUs (AMD EPYC).", "r²SCAN single point, 41 runs (spin-polarised): from 8 s (15 atoms, 243 k-points, light settings) to 90 s (30 atoms, 216 k-points) on 16 vCPUs (AMD EPYC), summing to 17 min.", "r²SCAN single point with band energies (30 atoms, 216 k-points, bands at 156 k-points, spin-polarised): 4.2 min on 16 vCPUs (AMD EPYC).", "Together these used 7.8 vCPU-hours."]}}